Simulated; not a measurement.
{"material": "amorphous Ca₀.₉Sc₀.₁O₁.₀₅ on 4H-SiC", "family": "amorphous insulators on GaN and silicon carbide", "design": {"channel": "4H-SiC", "host": "Ca", "guest": "Sc", "share": 0.1, "nitrogen": 0}, "what": "one cell of amorphous Ca₀.₉Sc₀.₁O₁.₀₅", "formula": "Ca50Sc6O59", "method": "Quenched from the melt with the learned potential PET-MAD, which also gave the vibrations, and relaxed with its cell in r²SCAN (our DFT code). The gap with vibrations is from one snapshot, so its difference from the gap at rest is noisy. A gap is at Γ. It passes over one filled level for every 20 anions, and up to as many empty ones that are spread over fewer than ten atoms. Our DFT code is version 0.2.0, and VASP is version 6.6.1, in our patched build r10. PET-MAD gives forces in two ways, as the gradient of its energy and by a quicker direct prediction, which needn't agree with it. This cell was quenched with the gradient, and the glasses in the method's own check against measurements with the direct forces. The optical permittivity is from r²SCAN in VASP.", "check_against_measurements": {"summary": "Barriers for holes were compared with 18 photoemission values from three groups, mostly of simple oxides on GaN. A change of insulator within one group's values was 0.63 eV off, against 1.03 eV for predicting no change, but among the metal oxides alone it was hardly better than predicting no change. Barriers for electrons failed the same check (1.6 eV off, no better than no change), and oxynitrides, the interface's own dipole and the other properties are unchecked.", "properties": {"barrier for holes": {"bar": "missed, with an error in a change of 0.63 eV, where 0.5 was allowed and predicting no change gives 1.03", "least_change_taken_as_resolved": "0.65 eV"}}, "failed": {"barrier for electrons": "an error in a change of 1.63 eV, against a bar of 0.50 and 1.60 for predicting no change"}}, "known_limit": "Against 12 measured cases on GaN and SiC, ten of this method's conduction edges were within about 0.8 eV, as often high as low. MgO's was about 3 eV too low, and that of an oxide of Al and Ti 1.5 eV too high. So a change in the barrier for electrons between insulators was no better than predicting none.", "caveats": ["By our own rule, a cell is partly crystallised if its cations' strongest Bragg peak is over half a perfect crystal's. Glassy ones have 0.15 to 0.4 of it, and some lie between.", "The hybrid's gaps of these glasses can miss those of real films by about 2 eV either way. Silica's is 9.9 eV against a measured 8.9 (Afanas'ev and Stesmans, 2000), and MgO's barriers on GaN are 2.3 eV for holes and 0.1 for electrons, against a measured 1.2 and 2.8 (Supardan and colleagues, 2019)."], "quench_ps": 14.1, "partly_crystallised": false, "density_g_cm3": 2.96, "optical_permittivity_zz": 3.396, "gap_ev": {"r2scan": 3.259, "hse06": 4.163, "dielectric_dependent_pbe0": 5.266, "dielectric_dependent_pbe0_with_vibrations": 5.085}, "cations": {"Ca": {"anions_around": 5.04, "median_bond_angstrom": 2.326}, "Sc": {"anions_around": 5.0, "median_bond_angstrom": 2.07}}, "largest_force_left_ev_angstrom": 0.034, "structure_from_learned_potential": {"lattice_angstrom": [[12.193, 0.0, 0.0], [0.0, 12.193, 0.0], [0.0, 0.0, 12.193]], "sites_fractional": [["O", 0.7123, 0.1748, 0.3429], ["Ca", 0.0517, 0.9827, 0.3049], ["Ca", 0.9016, 0.0806, 0.906], ["O", 0.2728, 0.2695, 0.1084], ["Ca", 0.4016, 0.546, 0.6641], ["O", 0.9734, 0.1588, 0.731], ["Ca", 0.1325, 0.1457, 0.1094], ["Ca", 0.0654, 0.5781, 0.9981], ["O", 0.1317, 0.8282, 0.3774], ["O", 0.8407, 0.2553, 0.9084], ["O", 0.7489, 0.6583, 0.4286], ["O", 0.4211, 0.3592, 0.5983], ["O", 0.8281, 0.9628, 0.7554], ["O", 0.0086, 0.3834, 0.4348], ["O", 0.2908, 0.8717, 0.5753], ["Ca", 0.1991, 0.4339, 0.1803], ["Ca", 0.8065, 0.4201, 0.0143], ["O", 0.7146, 0.2999, 0.1217], ["Sc", 0.4256, 0.2486, 0.1523], ["Ca", 0.8218, 0.1536, 0.1743], ["Ca", 0.0129, 0.5591, 0.7305], ["Ca", 0.9597, 0.8198, 0.7901], ["Ca", 0.0826, 0.6997, 0.2371], ["Ca", 0.1397, 0.5072, 0.4426], ["Ca", 0.1252, 0.8621, 0.0026], ["Sc", 0.3105, 0.3304, 0.9454], ["Ca", 0.5568, 0.4569, 0.0551], ["Ca", 0.3011, 0.5947, 0.9116], ["Ca", 0.7946, 0.8361, 0.3638], ["Ca", 0.1958, 0.0248, 0.5254], ["O", 0.2933, 0.2086, 0.836], ["O", 0.7214, 0.5822, 0.0791], ["Sc", 0.5271, 0.8068, 0.2762], ["O", 0.6336, 0.7912, 0.6057], ["O", 0.9075, 0.7569, 0.2352], ["Ca", 0.1569, 0.0821, 0.8067], ["O", 0.1927, 0.2068, 0.5699], ["O", 0.4666, 0.0978, 0.2025], ["O", 0.9359, 0.8369, 0.9693], ["Ca", 0.9454, 0.3817, 0.2602], ["O", 0.6594, 0.4232, 0.9008], ["Ca", 0.2643, 0.3246, 0.6963], ["O", 0.1905, 0.7022, 0.0657], ["O", 0.7508, 0.0428, 0.0291], ["Ca", 0.6752, 0.9544, 0.8662], ["O", 0.9999, 0.2109, 0.2212], ["O", 0.499, 0.6531, 0.2934], ["O", 0.4823, 0.3758, 0.2373], ["Ca", 0.6585, 0.231, 0.9583], ["Ca", 0.5761, 0.7158, 0.7668], ["Ca", 0.5797, 0.9887, 0.1021], ["Ca", 0.4659, 0.9227, 0.5605], ["O", 0.8459, 0.3944, 0.6474], ["O", 0.0729, 0.9358, 0.6748], ["O", 0.7938, 0.448, 0.3226], ["Ca", 0.8169, 0.6841, 0.9451], ["O", 0.0634, 0.1447, 0.9466], ["Ca", 0.3911, 0.4994, 0.3582], ["Ca", 0.1086, 0.2288, 0.3819], ["O", 0.6694, 0.8414, 0.2031], ["O", 0.3924, 0.7198, 0.7988], ["Ca", 0.5791, 0.6427, 0.4981], ["Ca", 0.7968, 0.2377, 0.7299], ["O", 0.3893, 0.6156, 0.5042], ["Sc", 0.9399, 0.0309, 0.6334], ["Ca", 0.7907, 0.6136, 0.2489], ["Ca", 0.342, 0.677, 0.1624], ["Sc", 0.8144, 0.0784, 0.4228], ["O", 0.244, 0.3724, 0.3626], ["O", 0.3615, 0.4407, 0.8243], ["O", 0.6044, 0.2173, 0.7744], ["O", 0.6536, 0.7812, 0.9214], ["Ca", 0.8114, 0.7102, 0.5895], ["O", 0.2493, 0.9334, 0.8761], ["Ca", 0.76, 0.5016, 0.7669], ["O", 0.4347, 0.8921, 0.3739], ["Ca", 0.8633, 0.4875, 0.4862], ["O", 0.5118, 0.0007, 0.9395], ["O", 0.9857, 0.0888, 0.4779], ["Ca", 0.5887, 0.7063, 0.0702], ["O", 0.109, 0.6943, 0.8152], ["O", 0.099, 0.3972, 0.7211], ["O", 0.4412, 0.599, 0.0343], ["Ca", 0.6593, 0.3395, 0.2869], ["O", 0.4427, 0.8395, 0.1355], ["Ca", 0.5309, 0.3849, 0.7727], ["O", 0.682, 0.9668, 0.4495], ["O", 0.4706, 0.2929, 0.9998], ["Ca", 0.2362, 0.8118, 0.739], ["O", 0.5903, 0.5535, 0.6789], ["Ca", 0.4, 0.8569, 0.9428], ["Sc", 0.7151, 0.9408, 0.6133], ["O", 0.0304, 0.5179, 0.1764], ["O", 0.7782, 0.1089, 0.5876], ["O", 0.873, 0.8777, 0.5443], ["O", 0.24, 0.6015, 0.3012], ["Ca", 0.0465, 0.8007, 0.5301], ["Ca", 0.3143, 0.9806, 0.2429], ["Ca", 0.0159, 0.2889, 0.6015], ["Ca", 0.594, 0.1665, 0.6001], ["O", 0.5783, 0.9981, 0.694], ["Ca", 0.8421, 0.8875, 0.1239], ["O", 0.4572, 0.1048, 0.5045], ["O", 0.9962, 0.6233, 0.5467], ["Ca", 0.3008, 0.7584, 0.4285], ["O", 0.2151, 0.0847, 0.3525], ["O", 0.8632, 0.9983, 0.2813], ["Ca", 0.0188, 0.3214, 0.875], ["Ca", 0.5554, 0.0636, 0.3603], ["Ca", 0.4522, 0.1072, 0.8139], ["O", 0.8401, 0.6726, 0.7624], ["O", 0.9248, 0.5045, 0.9024], ["Ca", 0.3437, 0.2457, 0.4676], ["O", 0.1504, 0.9659, 0.1485], ["O", 0.1924, 0.4445, 0.9858]]}, "structure_after_r2scan": {"lattice_angstrom": [[11.953, 0.137, 0.037], [0.137, 12.133, 0.183], [0.037, 0.183, 12.452]], "sites_fractional": [["O", 0.7142, 0.1741, 0.3387], ["Ca", 0.058, 0.9828, 0.3096], ["Ca", 0.8982, 0.0745, 0.9078], ["O", 0.2705, 0.267, 0.1042], ["Ca", 0.396, 0.5797, 0.6771], ["O", 0.9766, 0.1603, 0.7299], ["Ca", 0.1287, 0.1485, 0.1077], ["Ca", 0.0629, 0.5761, 0.003], ["O", 0.1188, 0.816, 0.3772], ["O", 0.8395, 0.2551, 0.9033], ["O", 0.7508, 0.6583, 0.436], ["O", 0.4465, 0.313, 0.6065], ["O", 0.8256, 0.9694, 0.7564], ["O", 0.0082, 0.3851, 0.4324], ["O", 0.2792, 0.8594, 0.5708], ["Ca", 0.2086, 0.4313, 0.1809], ["Ca", 0.8065, 0.4187, 0.0104], ["O", 0.7132, 0.303, 0.1207], ["Sc", 0.4264, 0.2481, 0.1467], ["Ca", 0.8211, 0.153, 0.1767], ["Ca", 0.019, 0.5565, 0.7326], ["Ca", 0.9554, 0.8209, 0.7906], ["Ca", 0.075, 0.6951, 0.2352], ["Ca", 0.1431, 0.5058, 0.4376], ["Ca", 0.1252, 0.8753, 0.0059], ["Sc", 0.3109, 0.3353, 0.9409], ["Ca", 0.5547, 0.4597, 0.0493], ["Ca", 0.2975, 0.6015, 0.9089], ["Ca", 0.806, 0.8321, 0.3679], ["Ca", 0.1911, 0.0272, 0.5289], ["O", 0.2873, 0.2155, 0.8361], ["O", 0.7197, 0.5808, 0.0756], ["Sc", 0.5277, 0.8, 0.2746], ["O", 0.6308, 0.7927, 0.604], ["O", 0.8952, 0.7436, 0.2294], ["Ca", 0.1559, 0.0857, 0.8055], ["O", 0.1964, 0.2067, 0.5713], ["O", 0.4705, 0.0974, 0.2031], ["O", 0.9341, 0.8452, 0.9677], ["Ca", 0.9388, 0.3869, 0.2619], ["O", 0.6568, 0.4256, 0.8989], ["Ca", 0.2736, 0.3262, 0.6908], ["O", 0.181, 0.707, 0.0632], ["O", 0.7501, 0.0461, 0.0325], ["Ca", 0.6705, 0.9642, 0.8639], ["O", 0.9989, 0.2152, 0.2238], ["O", 0.5217, 0.6413, 0.2823], ["O", 0.4745, 0.3786, 0.2255], ["Ca", 0.6581, 0.2318, 0.9579], ["Ca", 0.5922, 0.7189, 0.7687], ["Ca", 0.5784, 0.9874, 0.1001], ["Ca", 0.4629, 0.9147, 0.5614], ["O", 0.8457, 0.3959, 0.6485], ["O", 0.0763, 0.9387, 0.6832], ["O", 0.7819, 0.4502, 0.3271], ["Ca", 0.8125, 0.6903, 0.9498], ["O", 0.0611, 0.1351, 0.9485], ["Ca", 0.3982, 0.5015, 0.3512], ["Ca", 0.1088, 0.2297, 0.3798], ["O", 0.6699, 0.8443, 0.2082], ["O", 0.3982, 0.7253, 0.7924], ["Ca", 0.5806, 0.641, 0.5064], ["Ca", 0.7941, 0.2339, 0.7268], ["O", 0.3872, 0.6046, 0.5027], ["Sc", 0.94, 0.0323, 0.6359], ["Ca", 0.7578, 0.6167, 0.2541], ["Ca", 0.3347, 0.6825, 0.1548], ["Sc", 0.8183, 0.0784, 0.4234], ["O", 0.2501, 0.3707, 0.365], ["O", 0.3605, 0.4479, 0.8132], ["O", 0.6098, 0.2111, 0.7803], ["O", 0.6438, 0.7919, 0.9271], ["Ca", 0.8142, 0.7076, 0.5936], ["O", 0.2526, 0.9356, 0.8764], ["Ca", 0.7645, 0.5005, 0.7715], ["O", 0.4352, 0.8791, 0.3767], ["Ca", 0.8589, 0.4886, 0.4855], ["O", 0.5082, 0.0091, 0.9419], ["O", 0.9917, 0.0842, 0.48], ["Ca", 0.5842, 0.7074, 0.0725], ["O", 0.1138, 0.692, 0.8082], ["O", 0.1025, 0.3942, 0.7187], ["O", 0.438, 0.6089, 0.0281], ["Ca", 0.6536, 0.339, 0.2823], ["O", 0.4406, 0.8399, 0.1382], ["Ca", 0.5337, 0.3854, 0.7638], ["O", 0.6941, 0.9639, 0.4505], ["O", 0.4696, 0.2967, 0.9967], ["Ca", 0.2339, 0.8202, 0.7424], ["O", 0.5883, 0.557, 0.6793], ["Ca", 0.4097, 0.8573, 0.9378], ["Sc", 0.7143, 0.9431, 0.6137], ["O", 0.0382, 0.5127, 0.1772], ["O", 0.7775, 0.1103, 0.5842], ["O", 0.8787, 0.8749, 0.5596], ["O", 0.2452, 0.6029, 0.2968], ["Ca", 0.0568, 0.7982, 0.5413], ["Ca", 0.3197, 0.9838, 0.2444], ["Ca", 0.0188, 0.2925, 0.6011], ["Ca", 0.5794, 0.1711, 0.6016], ["O", 0.5709, 0.9954, 0.6952], ["Ca", 0.8425, 0.8884, 0.1278], ["O", 0.4602, 0.0912, 0.4957], ["O", 0.9961, 0.6223, 0.5547], ["Ca", 0.2954, 0.7542, 0.4261], ["O", 0.2181, 0.082, 0.3576], ["O", 0.8694, 0.9948, 0.2835], ["Ca", 0.0144, 0.3126, 0.8654], ["Ca", 0.5631, 0.0547, 0.3577], ["Ca", 0.4495, 0.1129, 0.8133], ["O", 0.8218, 0.6804, 0.77], ["O", 0.9284, 0.5019, 0.8994], ["Ca", 0.3477, 0.2361, 0.4667], ["O", 0.1541, 0.9687, 0.1535], ["O", 0.2037, 0.4553, 0.9897]]}, "run_times": ["r²SCAN and HSE06 on the channel's crystal in our DFT code (8 atoms): 8 s on 16 vCPUs (Intel Xeon).", "melt and quench of the insulator on the channel with PET-MAD, 10 runs (295 atoms): 693 to 1,524 s each on 16 vCPUs (AMD EPYC, Intel Xeon).", "r²SCAN relaxation of the stack in our DFT code, 10 runs (391 atoms): 559 to 1,238 s each on 16 vCPUs (AMD EPYC, Intel Xeon).", "melt, quench and vibrations of the glass with PET-MAD, on its energy's gradient, 6 runs (115 atoms): 4,518 to 4,684 s each on 4 vCPUs (AMD EPYC).", "r²SCAN relaxation of the glass in our DFT code, 6 runs (115 atoms): 84 to 730 s each on 16 vCPUs (AMD EPYC, Intel Xeon).", "levels of the glass in our DFT code, once with HSE06 and twice with dielectric-dependent PBE0, 6 runs (115 atoms): 312 to 742 s each on 16 vCPUs (AMD EPYC, Intel Xeon)."]}